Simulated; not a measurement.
{"formula": "Mn2Pd5In", "space_group": "Pbam", "property": "Bader charges", "method": {"name": "r²SCAN, with Bader's analysis of the density", "program": "our DFT code", "known_error": "In our tests on over 100 crystals, our DFT code's and VASP's mean charges of an element differed by 0.01 e in the median, and by about 0.3 e at most, in perchlorates, where our DFT code's match a calculation with all the electrons."}, "notes": ["Sites are numbered by element in the order of the structure's list, and are given only where an element's atoms differ by 0.05 e or more.", "A Bader charge is not an oxidation state: in a salt it's usually smaller, and in an alloy it also counts how the atoms share the space.", "Our own script averages the atoms' charges, and gives any maximum of the density on a bond between two like atoms of a non-metal or metalloid to those atoms.", "Electrons between the atoms, as in an electride, count as an atom's unless the density has a maximum there.", "The remaining notes are on the crystal's structure and ground state.", "r²SCAN can give a metal moments that are too large, or that the real one lacks, and can choose the wrong order."], "values": {"mean_charges_e": {"Mn": 0.91, "Pd": -0.49, "In": 0.62}, "charges_of_unlike_sites_e": {"Pd1": -0.5, "Pd2": -0.52, "Pd3": -0.45}, "mean_basin_volumes_Å3": {"Mn": 11.3, "Pd": 17.2, "In": 15.2}}, "structure": {"cell": {"a": 5.536, "b": 10.956, "c": 4.085}, "sites": [["Mn", "4g", 0.1977, 0.1375, 0], ["Pd", "2b", 0, 0, 0.5], ["Pd", "4g", 0.2149, 0.382, 0], ["Pd", "4h", 0.0516, 0.7474, 0.5], ["In", "2d", 0, 0.5, 0.5]], "relaxed_in": "r²SCAN", "starting_structure": "a calculated one from the Alexandria database"}, "ground_state": {"method": "r²SCAN", "program": "our DFT code", "energy_above_hull_meV_per_atom": 1, "magnetic_order": "ferromagnetic"}, "run_times": {"this_property": ["Our DFT code, r²SCAN single point with Bader charges (16 atoms, 360 k-points, spin-polarised): 81 s on 16 vCPUs (AMD EPYC)."]}}